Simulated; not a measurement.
{"formula": "C6H14S2Te", "space_group": "P-1", "property": "Bader charges", "method": {"name": "r²SCAN+rVV10, with Bader's analysis of the density", "program": "our DFT code", "known_error": "In our tests on over 100 crystals, our DFT code's and VASP's mean charges of an element differed by 0.01 e in the median, and by about 0.3 e at most, in perchlorates, where our DFT code's match a calculation with all the electrons."}, "notes": ["A Bader charge is not an oxidation state: in a salt it's usually smaller, and in an alloy it also counts how the atoms share the space.", "Our own script averages the atoms' charges, and gives any maximum of the density on a bond between two like atoms of a non-metal or metalloid to those atoms.", "The values leave out spin–orbit coupling.", "The remaining notes are on the crystal's structure and ground state.", "In a crystal of molecules, the gap in r²SCAN+rVV10 was typically 35 to 45% narrower than by G₀W₀ in our tests."], "structure": {"cell": {"a": 8.387, "b": 8.541, "c": 8.639, "alpha": 85.19, "beta": 65.39, "gamma": 60.73}, "sites": [["C", "2i", 0.0663, 0.2156, 0.0233], ["C", "2i", 0.1516, 0.7537, 0.4972], ["C", "2i", 0.1976, 0.0477, 0.732], ["C", "2i", 0.2087, 0.1762, 0.8339], ["C", "2i", 0.2467, 0.5821, 0.3764], ["C", "2i", 0.2547, 0.4229, 0.4729], ["H", "2i", -0.0081, 0.7976, 0.5796], ["H", "2i", 0.0891, 0.7212, 0.9625], ["H", "2i", 0.0414, 0.1042, 0.75], ["H", "2i", 0.0742, 0.3088, 0.0953], ["H", "2i", 0.1001, 0.091, 0.0805], ["H", "2i", 0.1025, 0.4622, 0.5724], ["H", "2i", 0.1592, 0.8638, 0.4268], ["H", "2i", 0.1654, 0.6043, 0.2978], ["H", "2i", 0.1747, 0.3032, 0.7806], ["H", "2i", 0.2429, 0.9164, 0.7783], ["H", "2i", 0.2287, 0.729, 0.5796], ["H", "2i", 0.2948, 0.0246, 0.5943], ["H", "2i", 0.3082, 0.3027, 0.3881], ["H", "2i", 0.3539, 0.3875, 0.5367], ["Te", "2i", 0.4991, 0.7405, 0.0399], ["S", "2i", 0.4791, 0.0671, 0.7889], ["S", "2i", 0.4883, 0.4915, 0.7768]], "relaxed_in": "r²SCAN+rVV10", "starting_structure": "a measured one from the Crystallography Open Database"}, "values": {"mean_charges_e": {"C": -0.03, "H": 0.02, "Te": 0.59, "S": -0.37}, "mean_basin_volumes_Å3": {"C": 9.2, "H": 7.0, "Te": 35.1, "S": 26.8}}, "ground_state": {"method": "r²SCAN+rVV10", "program": "our DFT code", "energy_above_hull_meV_per_atom": 37, "magnetic_order": "none"}, "notes_on_the_results": {"notes": ["The remaining notes are on the crystal's structure and ground state.", "Its volume ends 6% smaller than in the measured structure from which it began. The calculation leaves out thermal and zero-point expansion."]}, "run_times": {"this_property": ["Our DFT code, r²SCAN+rVV10 single point with Bader charges (46 atoms, 80 k-points): 24 s on 16 vCPUs (AMD EPYC)."]}}